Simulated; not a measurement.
{"material": "amorphous SiO₂/largely crystalline HfO₂ with an oxide layer of 75% Ac and 25% Lu", "family": "dipole layers between amorphous silica and largely crystalline hafnia", "design": {"dopant": "Ac", "codopant": "Lu", "share": 25}, "added_cations_1e14_per_cm2": {"Ac": 5.44, "Lu": 1.81}, "method": "Learned potentials made this structure. NEP89 quenched the two films, and PET-MAD relaxed them, and then, with every mass set to 25 u, melted the middle of the stack at 5000 K, held it at 3200 K for 4.5 ps, cooled it to 1400 K in 9 ps and then to 100 K, and relaxed it. r²SCAN at 500 eV (PAW, Γ point, dipole correction) then relaxed it for up to 12 steps, towards 0.12 eV/Å. Atoms tagged 0 stayed where the potentials put them, and those tagged 2 moved as one body. The undoped stacks' and crystalline oxides' values were calculated beforehand in the DFT code, with the same PAW files. A threshold shift is the vacuum step of a blank, which is the same stack with a layer of HfO₂, less this stack's.", "check_against_measurements": "This method missed its check: for six elements, differences between mean shifts were 0.32 V off, where 0.25 was allowed and predicting no change gives 0.44. That supports a large change's direction, and not its size. The other quantities are unchecked. No measured shift was compared for Ac. No measured shift was compared for Lu.", "limits": "There is no silicon channel, gate metal or fixed charge, and the layer was put at the interface by hand. The potentials have no explicit long-range electrostatics. PET-MAD's energies favour large dipoles more than r²SCAN's do, so it probably exaggerates differences between layers. The slab's free faces can set its gap. The melt's height is fixed by an assumed volume for each oxide, which the added thickness mostly repeats.", "note": "This is one small glass. Its step scatters from glass to glass by 0.6 to 1.2 V, depending on the layer, so only the mean of many is a prediction. A state's shares are as the DFT code divides it among the atoms, and another division would give other shares.", "zero_of_the_shifts": "The blank only adds HfO₂ to HfO₂, which should shift nothing, yet its vacuum step lies 0.26 ± 0.05 V from that of the stack with no layer, for an unknown cause. So the zero of these shifts is unsure by about that much, and those from the blank were mostly more negative than the measured ones.", "threshold_shift_of_all_cells_V": {"mean": -0.499, "standard_error": 0.071, "cells": 128, "mean_from_the_stack_with_no_layer": -0.234}, "r2SCAN": {"vacuum_step_hafnia_less_silica_eV": -0.924, "slab_gap_eV": 4.146, "highest_filled_state_shares": {"O": 0.93, "Si": 0.0, "Hf": 0.03, "Ac": 0.02, "Lu": 0.02}, "lowest_empty_state_shares": {"O": 0.41, "Si": 0.0, "Hf": 0.59, "Ac": 0.0, "Lu": 0.0}, "threshold_shift_V": -0.703, "largest_force_left_eV_per_angstrom": 0.109, "dopants": {"Ac": {"effective_coordination_number": 6.27, "oxygen_bond_angstrom": 2.588, "share_of_its_oxygens_on_Si": 0.5, "share_of_its_oxygens_on_Hf": 0.43}, "Lu": {"effective_coordination_number": 4.37, "oxygen_bond_angstrom": 2.138, "share_of_its_oxygens_on_Si": 0.43, "share_of_its_oxygens_on_Hf": 0.29}}, "Si_O_Si_bridges": 42, "oxygens_on_one_Si": 12, "O_O_bonds": 0}, "structure_from_the_learned_potentials": {"cell_angstrom": [10.5, 10.5, 30.0], "elements": "O O O Si O Si Si Si O O O O O O Si O Si Si O O O O O O Si O Si O O Si Si Si O Si O O O Si Si O O O O O O O O Si O O O Si O Si O O O O O O Si O Si O Si O Si O Si O Si O O O O O O O Hf O O O O O O Hf Hf Hf O Hf O Hf O O Hf O O O O O O O O O O Hf O O Hf O O O O Hf O Hf Hf O O O O Hf O Hf O O Hf O O O Hf Hf O O Hf Hf Hf Hf O Hf Hf O O Hf O Ac O O Lu O O O O Ac Ac Ac O O Ac O O Lu O Ac", "tags": "10100011111111100111100011000101010111110011101110101110000000100111000011211211212212221111122212121121122211221111222221211221111121222221222111111111111111111111", "positions_angstrom": [[7.233, 8.806, 11.912], [4.009, 0.845, 5.888], [9.028, 6.634, 15.36], [4.506, 9.771, 6.003], [3.148, 3.468, 6.355], [2.521, 4.906, 6.952], [4.559, 6.07, 9.176], [9.384, 2.943, 9.332], [2.723, 3.454, 15.314], [1.429, 5.103, 10.653], [6.555, 3.551, 15.321], [9.563, 10.103, 12.718], [3.121, 3.145, 10.235], [9.171, 7.57, 12.942], [10.183, 5.474, 14.971], [4.399, 2.02, 8.248], [7.486, 9.611, 6.194], [4.576, 3.12, 9.508], [1.483, 2.887, 12.317], [3.785, 6.314, 14.102], [7.206, 2.872, 12.81], [7.993, 0.663, 6.053], [10.472, 0.589, 6.437], [8.596, 8.468, 5.78], [6.3, 2.473, 14.138], [7.266, 0.733, 11.432], [9.773, 7.464, 6.336], [3.448, 8.718, 5.292], [9.188, 4.302, 8.465], [2.339, 6.966, 13.872], [3.411, 1.947, 6.95], [7.697, 0.635, 15.829], [0.634, 7.739, 5.446], [8.299, 6.478, 13.817], [2.069, 1.305, 7.609], [1.886, 7.016, 12.323], [3.627, 6.629, 10.385], [8.861, 8.866, 11.955], [1.634, 3.483, 10.815], [8.39, 2.948, 10.618], [2.666, 6.396, 6.244], [0.243, 10.16, 8.833], [9.399, 8.596, 10.442], [5.334, 4.643, 9.447], [6.746, 6.602, 13.898], [9.349, 5.873, 6.263], [5.735, 9.813, 9.92], [2.039, 6.602, 10.774], [1.282, 7.729, 9.884], [8.902, 1.745, 8.331], [5.654, 2.467, 10.53], [9.834, 4.478, 6.977], [5.006, 10.043, 12.501], [7.05, 2.307, 11.273], [0.397, 2.824, 9.922], [1.863, 9.152, 7.132], [10.144, 7.732, 7.913], [6.03, 9.548, 5.421], [9.42, 3.087, 6.171], [0.948, 4.583, 7.126], [9.185, 1.55, 6.731], [3.348, 5.159, 8.309], [6.196, 9.986, 11.452], [7.209, 9.273, 7.757], [2.166, 7.961, 6.017], [9.253, 5.065, 13.639], [0.017, 8.565, 9.265], [6.668, 0.93, 14.552], [1.078, 0.036, 7.493], [4.611, 9.432, 7.6], [5.838, 8.989, 8.555], [5.655, 7.423, 8.944], [2.094, 9.992, 18.08], [9.341, 5.649, 18.311], [1.683, 4.301, 24.656], [4.382, 6.152, 19.709], [8.123, 7.358, 20.274], [4.122, 0.792, 24.706], [0.988, 0.896, 19.353], [10.215, 2.527, 19.03], [1.718, 2.554, 22.699], [10.062, 0.845, 21.068], [1.682, 0.801, 24.652], [6.935, 7.795, 24.657], [3.854, 0.444, 15.678], [5.56, 4.295, 23.183], [0.312, 4.297, 23.18], [8.228, 6.044, 24.28], [10.458, 7.743, 21.115], [9.13, 2.801, 20.741], [2.673, 8.121, 20.312], [4.094, 9.452, 20.67], [5.443, 7.949, 21.096], [4.125, 4.294, 24.707], [5.56, 0.793, 23.184], [9.373, 0.796, 24.708], [4.744, 2.097, 18.756], [1.72, 9.545, 22.698], [8.879, 1.732, 15.666], [9.376, 4.296, 24.706], [2.084, 1.963, 17.909], [5.403, 4.182, 21.089], [9.691, 2.548, 22.89], [5.351, 0.778, 21.04], [5.771, 7.846, 16.616], [8.226, 9.543, 24.282], [9.696, 9.549, 22.893], [4.443, 2.543, 22.893], [9.142, 9.272, 20.754], [0.048, 4.273, 21.11], [6.97, 6.046, 22.697], [9.694, 6.046, 22.887], [2.754, 4.032, 20.159], [6.408, 5.977, 20.461], [6.849, 0.936, 17.183], [2.672, 5.999, 20.707], [8.225, 2.546, 24.283], [4.445, 9.542, 22.89], [6.971, 9.54, 22.699], [6.935, 4.298, 24.653], [1.684, 7.794, 24.65], [6.435, 0.752, 19.177], [1.721, 6.042, 22.694], [3.622, 0.692, 17.597], [7.723, 9.795, 19.445], [4.445, 6.043, 22.89], [0.309, 0.799, 23.183], [0.033, 8.115, 17.062], [4.272, 4.907, 16.962], [6.592, 5.917, 18.448], [1.388, 8.125, 18.471], [4.064, 2.619, 20.585], [9.376, 7.794, 24.703], [2.738, 0.872, 20.418], [0.312, 7.795, 23.178], [5.563, 7.793, 23.183], [2.976, 6.043, 24.279], [2.975, 2.545, 24.282], [4.125, 7.793, 24.707], [9.676, 5.946, 20.242], [2.976, 9.542, 24.281], [6.968, 2.544, 22.7], [6.932, 0.794, 24.653], [4.691, 6.615, 17.745], [10.456, 9.605, 19.291], [1.848, 4.254, 17.496], [1.096, 6.215, 14.677], [2.821, 7.243, 17.429], [2.888, 1.742, 14.205], [8.208, 9.613, 15.721], [0.97, 0.886, 14.444], [2.468, 8.485, 14.395], [4.776, 2.691, 13.678], [5.089, 8.68, 14.478], [8.169, 3.651, 17.415], [8.086, 7.815, 17.555], [7.599, 2.298, 19.532], [8.091, 4.656, 20.568], [0.177, 9.228, 14.927], [10.302, 4.261, 15.979], [1.207, 6.152, 19.389], [4.514, 4.514, 14.942], [4.774, 9.876, 18.81], [9.866, 2.079, 13.336]]}, "structure_after_r2SCAN": {"cell_angstrom": [10.5, 10.5, 30.0], "elements": "O O O Si O Si Si Si O O O O O O Si O Si Si O O O O O O Si O Si O O Si Si Si O Si O O O Si Si O O O O O O O O Si O O O Si O Si O O O O O O Si O Si O Si O Si O Si O Si O O O O O O O Hf O O O O O O Hf Hf Hf O Hf O Hf O O Hf O O O O O O O O O O Hf O O Hf O O O O Hf O Hf Hf O O O O Hf O Hf O O Hf O O O Hf Hf O O Hf Hf Hf Hf O Hf Hf O O Hf O Ac O O Lu O O O O Ac Ac Ac O O Ac O O Lu O Ac", "tags": "10100011111111100111100011000101010111110011101110101110000000100111000011211211212212221111122212121121122211221111222221211221111121222221222111111111111111111111", "positions_angstrom": [[7.203, 8.856, 11.97], [4.009, 0.845, 5.888], [9.161, 6.496, 15.214], [4.506, 9.771, 6.003], [3.148, 3.468, 6.355], [2.521, 4.906, 6.952], [4.566, 6.071, 9.171], [9.421, 2.941, 9.318], [2.852, 3.232, 15.164], [1.42, 5.101, 10.548], [6.625, 3.427, 15.268], [9.581, 10.166, 12.638], [3.156, 3.17, 10.206], [9.229, 7.637, 12.89], [10.325, 5.372, 14.763], [4.399, 2.02, 8.248], [7.486, 9.611, 6.194], [4.611, 3.127, 9.502], [1.522, 2.913, 12.249], [3.899, 6.151, 13.878], [7.35, 2.835, 12.779], [7.993, 0.663, 6.053], [10.472, 0.589, 6.437], [8.596, 8.468, 5.78], [6.432, 2.359, 14.067], [7.283, 0.731, 11.327], [9.773, 7.464, 6.336], [3.448, 8.718, 5.292], [9.188, 4.302, 8.465], [2.475, 6.87, 13.771], [3.411, 1.947, 6.95], [7.808, 0.512, 15.791], [0.634, 7.739, 5.446], [8.436, 6.412, 13.649], [2.069, 1.305, 7.609], [1.861, 6.974, 12.276], [3.618, 6.635, 10.359], [8.845, 8.934, 11.928], [1.655, 3.489, 10.756], [8.441, 2.972, 10.592], [2.666, 6.396, 6.244], [0.243, 10.16, 8.833], [9.333, 8.618, 10.398], [5.357, 4.652, 9.398], [6.88, 6.422, 13.672], [9.349, 5.873, 6.263], [5.715, 9.801, 9.916], [2.021, 6.593, 10.726], [1.263, 7.744, 9.869], [8.902, 1.745, 8.331], [5.707, 2.512, 10.523], [9.834, 4.478, 6.977], [4.976, 10.142, 12.471], [7.119, 2.313, 11.242], [0.45, 2.806, 9.834], [1.863, 9.152, 7.132], [10.144, 7.732, 7.913], [6.03, 9.548, 5.421], [9.42, 3.087, 6.171], [0.948, 4.583, 7.126], [9.185, 1.55, 6.731], [3.348, 5.159, 8.309], [6.177, 10.036, 11.441], [7.209, 9.273, 7.757], [2.166, 7.961, 6.017], [9.463, 5.088, 13.356], [-0.008, 8.575, 9.27], [6.879, 0.833, 14.448], [1.078, 0.036, 7.493], [4.611, 9.432, 7.6], [5.838, 8.989, 8.555], [5.655, 7.423, 8.944], [2.615, 9.926, 17.993], [9.811, 5.449, 18.106], [2.114, 4.2, 24.518], [4.778, 6.065, 19.574], [8.542, 7.222, 20.064], [4.553, 0.691, 24.568], [1.547, 0.785, 19.224], [10.81, 2.437, 18.916], [2.149, 2.454, 22.561], [10.526, 0.736, 20.942], [2.113, 0.7, 24.514], [7.365, 7.695, 24.518], [4.158, 0.285, 15.529], [5.99, 4.194, 23.044], [0.742, 4.197, 23.042], [8.658, 5.944, 24.142], [10.872, 7.622, 20.975], [9.645, 2.684, 20.532], [3.072, 8.021, 20.18], [4.476, 9.346, 20.559], [5.862, 7.831, 20.976], [4.555, 4.193, 24.568], [5.99, 0.693, 23.046], [9.803, 0.696, 24.57], [5.245, 2.024, 18.708], [2.151, 9.445, 22.56], [8.946, 1.653, 15.796], [9.806, 4.195, 24.568], [2.684, 1.87, 17.864], [5.838, 4.092, 20.96], [10.122, 2.448, 22.752], [5.826, 0.67, 20.94], [6.118, 7.604, 16.423], [8.657, 9.443, 24.144], [10.127, 9.448, 22.754], [4.874, 2.443, 22.755], [9.646, 9.199, 20.587], [0.481, 4.209, 20.969], [7.4, 5.946, 22.559], [10.125, 5.946, 22.749], [3.172, 3.94, 20.078], [6.813, 5.873, 20.304], [6.794, 0.666, 17.066], [3.057, 5.908, 20.54], [8.656, 2.445, 24.145], [4.875, 9.442, 22.752], [7.401, 9.44, 22.561], [7.365, 4.197, 24.515], [2.115, 7.694, 24.512], [6.863, 0.619, 19.123], [2.151, 5.942, 22.556], [4.189, 0.59, 17.444], [8.206, 9.692, 19.295], [4.875, 5.943, 22.752], [0.739, 0.699, 23.045], [0.386, 8.042, 16.933], [4.4, 4.774, 16.818], [6.954, 5.737, 18.295], [1.826, 8.061, 18.259], [4.486, 2.539, 20.466], [9.807, 7.693, 24.565], [3.212, 0.749, 20.404], [0.742, 7.694, 23.04], [5.993, 7.692, 23.045], [3.406, 5.942, 24.14], [3.405, 2.445, 24.143], [4.555, 7.692, 24.569], [10.085, 5.831, 20.026], [3.406, 9.442, 24.142], [7.399, 2.444, 22.562], [7.362, 0.694, 24.515], [5.019, 6.429, 17.577], [10.96, 9.52, 19.162], [1.919, 4.052, 17.334], [1.258, 6.114, 14.626], [3.294, 7.321, 17.214], [3.102, 1.477, 14.068], [8.405, 9.525, 15.648], [1.133, 0.778, 14.355], [2.668, 8.373, 14.293], [4.931, 2.552, 13.535], [5.288, 8.499, 14.312], [8.264, 3.657, 17.304], [8.413, 7.738, 17.444], [8.136, 2.114, 19.318], [8.519, 4.521, 20.348], [0.316, 9.107, 14.714], [10.382, 4.039, 15.62], [1.639, 6.077, 19.171], [4.573, 4.358, 14.784], [5.208, 9.75, 18.754], [10.004, 2.151, 13.443]]}, "run_times": ["melt and quench of 2 cells with the learned potential PET-MAD, 64 runs (164 atoms): 3,224 to 7,169 s each on 4 vCPUs (AMD EPYC, Intel Xeon).", "r²SCAN relaxation, 128 runs (164 atoms): 343 to 2,541 s each on 16 vCPUs (AMD EPYC, Intel Xeon).", "HSE06 single point, 4 runs (164 atoms): 760 to 2,092 s each on 16 vCPUs (AMD EPYC, Intel Xeon)."]}